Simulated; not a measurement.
{"material": "amorphous Hf₄₃Ti₃₁Zr₂₆ oxide", "family": "amorphous high-κ oxides", "design": {"base": "Hf", "second": "Ti", "second_percent": 31, "third": "Zr", "third_percent": 26, "fourth": null, "fourth_percent": 0, "nitrogen": 0}, "nominal_atomic_percent": {"Hf": 14.33, "O": 66.67, "Ti": 10.33, "Zr": 8.67}, "method": "One cell of this glass, which learned potentials quenched from the melt and DFT then relaxed. One cell's values scatter about the glass's. Springs kept the hot anions from pairing. So fast a quench leaves more disorder than a real glass has, and the composition may really crystallise or unmix. VASP then calculated the cells in r²SCAN+rVV10 at one k-point, without spin. A cell counts as relaxed if no force is over 0.15 eV/Å. A learned potential proposes how the ions follow a strain or a field, and directions in which it slides are pinned. That can leave one cell's modulus a fifth too high. The moduli are Voigt's averages, an upper bound. Neighbours are counted within 1.32 times the cation's usual distance to its three nearest anions, and their means are over the cations. The mean bond length averages each kind of bond's median. The formation energy is from the elements' crystals and molecules, whose runs had their own cutoff and k-meshes, with no correction. The electrons' responses are plain r²SCAN's. The spectrum is of independent electrons on a finer mesh, with the empty bands raised by HSE06's shift. Tauc's line is fitted where α is 30,000 to 200,000 per cm, and no gap is given where it ends well below the cells' lowest transitions. The index is at 633 nm, from ε∞ in a finite field, with that spectrum's dispersion.", "check_against_measurements": {"summary": "Against measurements on dense films and bulk glasses of oxides and oxynitrides, this method's mean error, and its root-mean-square error in a change, were: density 1% low and 5% (45 cases); Young's modulus 18% low and 21% (29 cases); index 1% high and 3% (34 cases); dielectric constant κ 3% low and 37% (76 cases); Tauc gap 13% low and 23% (31 cases, and 1 with no value). Over amorphous materials of all sorts, they were 1% high and 2% for 50 bond lengths, and 1% high and 13% for 53 coordination numbers. No formation energy or thermal conductivity was compared.", "properties": {"density": {"bar": "met", "least_change_taken_as_resolved": "12%"}, "Young's modulus": {"bar": "missed, with an error in a change of 21% (23% among films), against a bar of 11% and 64% for predicting no change", "least_change_taken_as_resolved": "26%"}, "refractive index": {"bar": "missed, with an error in a change of 4.1% among films, against a bar of 3.5% and 19% for predicting no change", "least_change_taken_as_resolved": "7%"}, "dielectric constant κ": {"bar": "missed, with an error in a change of 37% (45% among films), against a bar of 15% and 90% for predicting no change", "least_change_taken_as_resolved": "57%"}, "Tauc gap": {"bar": "missed, with an error in a change of 23%, against a bar of 9% and 39% for predicting no change", "least_change_taken_as_resolved": "26%"}, "mean bond length": {"bar": "missed, with an error in a change of 2.7% among films, against a bar of 2% and 22% for predicting no change", "least_change_taken_as_resolved": "4%"}, "mean coordination number": {"bar": "missed, with an error in a change of 13% (15% among films), against a bar of 10% and 69% for predicting no change", "least_change_taken_as_resolved": "17%"}}}, "atoms_in_the_cell": {"Hf": 14, "O": 66, "Ti": 10, "Zr": 9}, "density_g_per_cm3": 7.007, "youngs_modulus_gpa": 148.968, "mean_coordination": 6.424, "mean_bond_length_angstrom": 2.079, "formation_energy_ev_per_atom": -3.601, "static_dielectric_constant": 24.557, "refractive_index": 2.242, "tauc_gap_ev": 4.257, "bulk_modulus_gpa": 158.667, "shear_modulus_gpa": 55.439, "electronic_dielectric_constant": 4.828, "hse06_gap_between_levels_at_gamma_ev": 4.456, "failures": [], "structure_from_the_learned_potential": {"cubic_cell_side_angstrom": 10.49, "positions_angstrom": {"Hf": [[5.989, 8.118, 1.777], [4.128, 5.294, 10.275], [2.948, 7.826, 6.969], [4.296, 0.308, 6.282], [8.58, 0.469, 6.235], [3.072, 9.104, 9.832], [6.804, 1.255, 3.378], [9.671, 3.562, 8.222], [7.484, 3.756, 5.206], [0.042, 3.152, 4.563], [7.64, 5.391, 10.0], [2.281, 4.386, 7.421], [0.983, 0.323, 1.447], [2.66, 1.781, 9.156]], "O": [[3.646, 5.896, 8.181], [8.602, 2.769, 3.666], [8.133, 10.367, 4.267], [9.279, 7.805, 3.981], [2.626, 5.271, 1.356], [3.174, 3.742, 9.264], [10.127, 5.136, 3.901], [10.04, 1.508, 0.3], [0.731, 7.153, 2.464], [5.275, 9.139, 0.229], [7.799, 9.127, 6.726], [5.042, 1.236, 2.083], [7.112, 1.796, 5.838], [0.512, 2.41, 2.675], [10.246, 1.299, 5.296], [6.245, 2.135, 9.47], [1.646, 4.049, 5.409], [1.48, 8.538, 5.445], [7.375, 5.646, 4.772], [9.658, 6.979, 6.332], [5.971, 0.209, 7.511], [7.687, 9.998, 9.672], [5.812, 6.2, 1.109], [9.686, 9.576, 0.929], [8.769, 1.62, 8.04], [2.57, 0.407, 2.685], [4.213, 2.0, 7.564], [1.384, 0.106, 9.746], [4.431, 8.517, 8.255], [0.696, 4.93, 8.645], [2.533, 6.367, 3.999], [7.019, 9.94, 2.085], [8.095, 7.681, 1.818], [9.468, 6.528, 0.046], [4.839, 5.516, 3.568], [8.722, 5.442, 8.28], [6.47, 6.964, 7.098], [0.032, 10.124, 3.162], [4.062, 8.031, 2.612], [9.31, 3.694, 6.19], [4.0, 0.513, 9.921], [1.552, 6.271, 6.657], [9.692, 8.538, 8.983], [4.026, 4.214, 6.163], [3.409, 7.19, 0.132], [5.126, 0.731, 4.476], [0.093, 4.467, 1.326], [6.276, 7.95, 3.978], [6.417, 3.928, 6.987], [3.028, 3.328, 3.243], [1.762, 7.959, 8.626], [2.627, 10.185, 7.327], [10.301, 10.237, 7.232], [4.982, 3.849, 1.056], [1.151, 2.571, 7.905], [2.76, 1.216, 5.186], [7.424, 1.829, 1.475], [5.836, 5.16, 9.104], [7.163, 7.465, 9.729], [2.005, 8.95, 1.1], [4.091, 8.924, 5.474], [8.644, 3.6, 9.981], [4.259, 6.54, 5.905], [7.859, 4.758, 1.668], [2.11, 2.242, 0.637], [6.129, 3.25, 3.673]], "Ti": [[2.499, 7.237, 1.823], [5.926, 4.599, 2.297], [4.566, 7.495, 4.348], [8.68, 8.283, 0.005], [1.757, 3.639, 1.698], [6.065, 2.133, 7.758], [5.297, 5.476, 7.254], [3.387, 4.738, 4.514], [3.693, 1.479, 3.398], [8.942, 9.348, 2.868]], "Zr": [[7.822, 7.414, 5.502], [6.446, 8.777, 8.311], [9.762, 0.166, 9.202], [9.529, 6.098, 2.153], [5.976, 0.641, 0.378], [9.116, 2.889, 1.452], [1.236, 10.48, 5.804], [0.604, 6.797, 4.763], [10.472, 6.786, 8.199]]}}, "structure_relaxed_by_dft": {"cubic_cell_side_angstrom": 10.478, "positions_angstrom": {"Hf": [[5.989, 8.081, 1.739], [4.108, 5.277, 10.212], [2.968, 7.722, 6.953], [4.318, 0.301, 6.344], [8.53, 0.45, 6.255], [3.038, 9.111, 9.797], [6.793, 1.243, 3.435], [9.646, 3.569, 8.21], [7.527, 3.767, 5.177], [0.071, 3.128, 4.555], [7.617, 5.376, 10.008], [2.268, 4.364, 7.392], [0.981, 0.339, 1.453], [2.656, 1.735, 9.084]], "O": [[3.657, 5.915, 8.125], [8.643, 2.81, 3.644], [8.114, 10.283, 4.295], [9.251, 7.763, 3.947], [2.616, 5.259, 1.317], [3.183, 3.719, 9.19], [10.126, 5.138, 3.949], [10.021, 1.516, 0.308], [0.718, 7.142, 2.447], [5.297, 9.102, 0.168], [7.82, 9.068, 6.785], [5.04, 1.235, 2.144], [7.149, 1.803, 5.698], [0.542, 2.378, 2.67], [10.215, 1.284, 5.312], [6.244, 2.117, 9.51], [1.704, 4.017, 5.375], [1.463, 8.572, 5.552], [7.258, 5.665, 4.859], [9.627, 6.983, 6.307], [6.091, 0.228, 7.436], [7.683, 9.977, 9.674], [5.819, 6.165, 1.035], [9.663, 9.571, 0.917], [8.658, 1.652, 8.026], [2.57, 0.421, 2.678], [4.308, 2.002, 7.562], [1.359, 0.094, 9.769], [4.396, 8.624, 8.172], [0.699, 4.92, 8.631], [2.526, 6.406, 3.968], [6.978, 9.909, 2.098], [8.077, 7.666, 1.805], [9.451, 6.485, 0.062], [4.813, 5.522, 3.483], [8.7, 5.437, 8.268], [6.393, 6.991, 7.09], [0.009, 10.111, 3.141], [4.068, 8.014, 2.558], [9.338, 3.704, 6.178], [3.988, 0.525, 9.955], [1.532, 6.226, 6.624], [9.717, 8.508, 8.994], [4.063, 4.186, 6.161], [3.395, 7.182, 0.085], [5.121, 0.726, 4.532], [0.101, 4.458, 1.377], [6.245, 7.956, 3.96], [6.488, 3.897, 6.985], [3.062, 3.328, 3.226], [1.769, 7.966, 8.566], [2.611, 10.418, 7.485], [10.235, 10.258, 7.296], [4.947, 3.822, 1.013], [1.129, 2.563, 7.85], [2.77, 1.199, 5.207], [7.428, 1.796, 1.521], [5.824, 5.123, 9.058], [7.184, 7.435, 9.7], [2.008, 8.938, 1.104], [4.036, 8.907, 5.497], [8.634, 3.604, 9.984], [4.228, 6.461, 5.801], [7.842, 4.758, 1.673], [2.081, 2.256, 0.578], [6.148, 3.262, 3.658]], "Ti": [[2.488, 7.22, 1.79], [5.889, 4.566, 2.269], [4.53, 7.535, 4.315], [8.7, 8.241, 0.002], [1.781, 3.612, 1.695], [6.154, 2.13, 7.79], [5.336, 5.431, 7.208], [3.407, 4.774, 4.523], [3.677, 1.477, 3.447], [8.916, 9.331, 2.851]], "Zr": [[7.79, 7.448, 5.491], [6.423, 8.764, 8.338], [9.689, 0.175, 9.25], [9.508, 6.07, 2.176], [5.947, 0.643, 0.432], [9.096, 2.889, 1.463], [1.235, 0.047, 5.946], [0.595, 6.855, 4.742], [10.454, 6.772, 8.165]]}}, "run_times": ["melt and quench on the learned potential PET-MAD-S 1.6 (with VASP's single points, to correct its pressure), 6 runs (96 to 102 atoms): 3,322 to 6,301 s each on 4 vCPUs (AMD EPYC, Intel Xeon).", "r²SCAN+rVV10 relaxation in VASP, 6 runs (96 to 102 atoms): 297 to 2,349 s each on 16 vCPUs (AMD EPYC, Intel Xeon).", "r²SCAN response to a field in VASP, 4 runs (96 to 99 atoms): 990 to 2,357 s each on 16 vCPUs (AMD EPYC).", "r²SCAN+rVV10 force constants in VASP, 4 runs (96 to 99 atoms): 445 to 1,026 s each on 16 vCPUs (AMD EPYC, Intel Xeon).", "r²SCAN+rVV10 elastic constants in VASP, 6 runs (96 to 102 atoms): 810 to 2,292 s each on 16 vCPUs (AMD EPYC, Intel Xeon).", "HSE06 levels in VASP, 4 runs (96 to 99 atoms): 178 to 332 s each on 16 vCPUs (AMD EPYC, Intel Xeon).", "r²SCAN optical spectrum in VASP, 4 runs (96 to 99 atoms): 481 to 951 s each on 16 vCPUs (AMD EPYC, Intel Xeon)."]}